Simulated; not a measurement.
{"formula": "NaNO2", "space_group": "Imm2", "property": "band gap under pressure", "method": {"name": "r²SCAN, from cells of slightly less and more volume with the shape and atoms relaxed, at 0 K", "program": "dft", "known_error": "In our tests of r²SCAN on nine mostly stiff crystals without moments, the gap's dE/d ln V was on average 1.0 eV from the measured one and its dE/dP 7 meV per GPa, though a soft crystal's error per GPa can be many times that."}, "notes": ["The remaining notes are on the crystal's structure and ground state.", "The gap in r²SCAN is typically 20 to 30% too narrow, by our tests."], "caution": "Some of these results are doubtful; see the notes after them.", "structure": {"cell": {"a": 3.489, "b": 5.388, "c": 5.515}, "sites": [["Na", "2a", 0, 0, 0], ["N", "2a", 0, 0, 0.464], ["O", "4d", 0, 0.196, 0.5876]], "relaxed_in": "r²SCAN", "starting_structure": "a measured one from the Crystallography Open Database"}, "values": {"gap_slope_with_pressure_meV_per_GPa": -37.3, "gap_slope_with_log_volume_eV": 1.07, "least_direct_gap_slope_with_log_volume_eV": 1.0, "hydrostatic_bulk_modulus_GPa": 28.6}, "measured": ["The measured bulk modulus is 21.9 GPa, by x-ray diffraction under pressure, on a single crystal (Hazen and Finger, Journal of Applied Physics, 1979).", "A bulk modulus that is fitted to volumes under pressure depends on how fast the fit lets it rise with pressure, and can be off by several per cent. At room temperature it also tends to lie below its value at 0 K.", "Measured: bulk modulus 21.9 GPa (single crystal, diamond-anvil single-crystal XRD)."], "ground_state": {"method": "r²SCAN", "program": "dft", "energy_above_hull_meV_per_atom": 29, "band_gap_eV": 2.86, "magnetic_order": "none"}, "notes_on_the_results": {"notes": ["With 2% less and more volume (steps of 0.02 in ln V), and the shape and atoms relaxed, the pressure changes by +0.60 and −0.54 GPa, which is a bulk modulus of 28.6 GPa. Each 1% of volume changes a by 0.60%, b by 0.12% and c by 0.28%.", "The r²SCAN gap changes by −22 meV when squeezed and by +21 meV when stretched, so dE/d ln V is 1.07 eV and dE/dP is −37.3 meV per GPa.", "The least direct gap changes by −20 meV when squeezed and by +20 meV when stretched, so its dE/d ln V is 1.00 eV and its dE/dP is −34.9 meV per GPa.", "A slope of under 1 eV in the volume is within the method's error, so even its sign is unsure."]}, "run_times": {"this_property": ["r²SCAN relaxation in a fixed cell, 8 runs (4 atoms, 768 k-points): from 8 s (1 step) to 20 s (4 steps) on 4 vCPUs (AMD EPYC), summing to 1.7 min.", "r²SCAN single point with band energies, 3 runs (4 atoms, 180 k-points, bands at 75 k-points): 6 to 7 s each on 4 vCPUs (AMD EPYC), summing to 19 s.", "Together these used 8.2 vCPU-minutes."]}}